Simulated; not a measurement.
{"formula": "InGeSe", "space_group": "R-3m", "property": "one free layer's structure and bands, and the energy to peel it off the crystal", "method": {"name": "r²SCAN+rVV10, with HSE06 for the gap that is marked so", "program": "dft", "known_error": "In our tests its exfoliation energies lay within the wide scatter of measurements for three crystals and 35% under the one measurement for a fourth, the gaps of 11 monolayers were on average a fifth narrower than tunnelling spectra give on a substrate (which itself narrows them), and the ionisation energies of three dichalcogenides were within 0.15 eV of the usual values on a substrate, so that with the narrow gaps their affinities came out 0.4 to 0.6 eV too large, while wide-gap BN's ionisation energy was 1.5 eV too small. Those tests were all without HSE06."}, "notes": ["The layer's values leave out spin–orbit coupling.", "The shortest contact between the crystal's layers is Se–Se.", "The layer was relaxed with about 14 Å of vacuum between its images, keeping its symmetry, and wasn't tested for distortions or unstable vibrations. Its cell is converged to about 0.3% by its stress, with any steps made between relaxations in fixed cells.", "The space group and the ground state are the bulk crystal's, as are the sizes of the errors in the later notes, though their warnings about the method hold for the layer too."], "caution": "Some of these results are doubtful; see the notes after them.", "values": {"exfoliation_energy_meV_per_Å2": 15.7, "exfoliation_energy_meV_per_atom": 37, "layer_band_gap_eV": 1.19, "layer_gap_is_direct": true, "layer_valence_top_at": "Γ", "layer_conduction_bottom_at": "Γ", "layer_band_gap_hse06_eV": 1.53, "layer_ionisation_energy_eV": 5.73, "layer_electron_affinity_eV": 4.53, "layer_magnetic_order": "none", "layer_thickness_between_outermost_nuclei_Å": 8.58, "layer_strain_when_freed_percent": 0.0, "layer_spacing_in_the_crystal_Å": 11.72, "shortest_contact_between_layers_Å": 3.9}, "structure": {"free_layer": {"layer_group_in_its_standard_setting": "p-3m1", "cell": {"a": 4.016, "b": 4.016, "gamma": 120.0}, "columns": ["element", "x", "y", "height_Å"], "atoms": [["In", 0.3333, 0.6667, -3.031], ["In", 0.6667, 0.3333, 3.031], ["Ge", 0.3333, 0.6667, -0.412], ["Ge", 0.6667, 0.3333, 0.412], ["Se", 0.0, 0.0, -4.291], ["Se", 0.0, 0.0, 4.291]], "relaxed_in": "r²SCAN+rVV10"}, "bulk_crystal": {"cell": {"a": 4.016, "c": 35.148}, "sites": [["In", "6c", 0, 0, 0.2529], ["Ge", "6c", 0, 0, 0.1784], ["Se", "6c", 0, 0, 0.378]], "relaxed_in": "r²SCAN+rVV10", "starting_structure": "a calculated one from the Alexandria database"}}, "ground_state": {"method": "r²SCAN+rVV10", "program": "dft", "energy_above_hull_meV_per_atom": 6, "magnetic_order": "none"}, "notes_on_the_results": {"notes": ["Where the edges lie is less sure than the gap, since other valleys may come close.", "In HSE06, by the DFT code, at the same positions and without spin–orbit coupling, the layer's gap is 1.53 eV, direct or nearly so. The crystal's gap in HSE06 is 0.75 eV.", "The remaining notes are on the crystal's structure and ground state.", "In r²SCAN+rVV10, a gap as narrow as this crystal's is often half the real one, or less."]}, "run_times": {"this_property": ["r²SCAN+rVV10 single point, 5 runs (6 atoms): from 6 s (36 k-points, cell with vacuum) to 26 s (256 k-points) on 4 vCPUs (AMD EPYC), summing to 72 s.", "r²SCAN+rVV10 single point (6 atoms, 256 k-points): 16 s on 16 vCPUs (AMD EPYC).", "r²SCAN+rVV10 relaxation in a fixed cell, 2 runs (6 atoms, 64 k-points, cell with vacuum): 36 s (3 steps) and 46 s (5 steps) on 4 vCPUs (Intel Xeon).", "r²SCAN+rVV10 single point with band energies, 2 runs (6 atoms, 36 k-points, cell with vacuum): 9 s (bands at 32 k-points) and 12 s (bands at 9 k-points) on 4 vCPUs.", "HSE06 single point, 2 runs (6 atoms, 98 k-points): 24 s and 50 s (cell with vacuum) on 16 vCPUs.", "Together these used 36 vCPU-minutes."]}}